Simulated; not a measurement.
{"formula": "C10H22I2N10NiS2", "space_group": "P-1", "property": "magnetic ground state among collinear orders", "method": {"name": "r²SCAN+rVV10", "program": "dft", "known_error": "On insulators without a U in our tests, it told rightly whether a magnet has a net moment or is an antiferromagnet in 124 of 135, missed measured ordered moments by 0.4 μB on average, and gave an order to 9 of 22 that really have none. Its competing phases and elements may have used any of our builds. Put on one zero, their energies agreed within 0.13 meV per atom in nine of ten, but about one magnetic run in fifty ended in another state."}, "notes": ["The moments are spins alone, and a site's is that within a sphere whose radius is about 0.4 of its atom's shortest bond.", "A label such as N1 counts that element's sites, in the structure's order.", "The values with spin–orbit coupling rest on a further run, with no atom moved and the spins started along c. All the others leave it out.", "Without a U, the gap in r²SCAN+rVV10 of a compound with moments on an open d shell can be several times too narrow."], "caution": "Some of these results are doubtful; see the notes after them.", "values": {"magnetic_order": "ferromagnetic", "kind_of_order_is_decided_in_this_method": false, "net_moment_μB_per_formula_unit": 2.0, "magnetisation_T": 0.045, "site_moments_μB": {"Ni": 1.62, "N1": 0.04}, "with_spin_orbit": {"sizes_of_spin_moments_μB": {"Ni": 1.62}, "net_spin_moment_μB_per_formula_unit": 2.0}, "without_it_on_the_same_k_points": {"sizes_of_spin_moments_μB": {"Ni": 1.62}, "net_spin_moment_μB_per_formula_unit": 2.0}}, "structure": {"cell": {"a": 7.746, "b": 8.779, "c": 8.465, "alpha": 104.08, "beta": 91.18, "gamma": 111.09}, "sites": [["Ni", "1a", 0, 0, 0], ["C", "2i", 0.1452, 0.1672, 0.3737], ["C", "2i", 0.2484, 0.5664, 0.703], ["C", "2i", 0.2311, 0.1399, 0.5054], ["C", "2i", 0.2403, 0.9824, 0.4454], ["C", "2i", 0.2728, 0.8919, 0.8518], ["N", "2i", 0.1044, 0.0354, 0.2413], ["N", "2i", 0.1208, 0.8284, 0.9136], ["N", "2i", 0.1634, 0.9249, 0.2881], ["N", "2i", 0.2634, 0.1632, 0.963], ["N", "2i", 0.3479, 0.0607, 0.8678], ["H", "2i", 0.0656, 0.7, 0.8898], ["H", "2i", 0.1141, 0.5416, 0.6379], ["H", "2i", 0.1135, 0.2754, 0.3659], ["H", "2i", 0.1563, 0.8155, 0.2069], ["H", "2i", 0.2318, 0.5321, 0.819], ["H", "2i", 0.2605, 0.2514, 0.9051], ["H", "2i", 0.2853, 0.2245, 0.6259], ["H", "2i", 0.2958, 0.9078, 0.4997], ["H", "2i", 0.3209, 0.496, 0.6263], ["H", "2i", 0.3454, 0.2297, 0.0724], ["H", "2i", 0.4747, 0.1211, 0.8338], ["S", "2i", 0.4012, 0.7843, 0.7363], ["I", "2i", 0.2949, 0.5727, 0.189]], "relaxed_in": "r²SCAN+rVV10", "starting_structure": "a measured one from the Crystallography Open Database"}, "ground_state": {"method": "r²SCAN+rVV10", "program": "dft", "energy_above_hull_meV_per_atom": 206}, "notes_on_the_results": {"notes": ["Its volume ends 6% smaller than in the measured structure from which it began. The calculation leaves out thermal and zero-point expansion.", "The magnetic order is undecided, since the lowest states are too close to rank with confidence. One of them has opposed spins and no net moment, and the values are for another. The spins lie 7.7 Å or more apart and hardly couple, so they would be paramagnetic at all but the lowest temperatures.", "This is the lowest state found from nine collinear starts. With the full k-points, and relaxed only where that promised a gain, the best other state, in which the share of Ni–Ni pairs that are opposed is all at 7.75 Å, all at 8.47 Å and none at 8.78 Å, lies within 0.1 meV per Ni of it.", "Removing the spin costs 1.8 eV with no atom moved, so that wasn't relaxed."]}}